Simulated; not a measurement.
{"formula": "YPd2Sn", "space_group": "Fm-3m", "property": "dilute substitutional solute", "of": {"solute": "Ca"}, "method": {"name": "r²SCAN supercell, relaxed in a fixed cell and corrected for its strain", "program": "dft", "known_error": "In pure non-magnetic metals, plain r²SCAN missed 22 measured heats of solution by 0.13 eV on average and up to 0.5, 32 changes of volume by 0.6 Å³ and up to 3.8, with transition metals' the worst, and 18 bindings with a vacancy by 0.07 eV and up to 0.2, and all three heats at saturation were 0.3 to 0.7 eV too high; no compound was checked."}, "notes": ["One atom of Ca took the place of one of Y or Sn or Pd in a supercell of 48 atoms that repeats every 9.5 Å, and the atoms were relaxed in the fixed cell. Each of three unlike sites was calculated.", "The values leave out spin–orbit coupling.", "The remaining notes are on the crystal's structure and ground state.", "A real form can lie above another if it is made at high pressure or temperature. DFT can also misrank two forms, as r²SCAN puts rutile above anatase, and hcp Co above bcc."], "caution": "The crystal's structure or ground state is in some doubt; see the notes after the results.", "values": {"replaces": "Y", "heat_of_solution_from_its_element_eV": -1.12, "chemical_potential_of_the_replaced_atom_for_that_heat_from_its_element_eV": -1.8, "heat_of_solution_at_saturation_eV": 0.24, "change_of_volume_Å3_per_solute_atom": 0.0}, "structure": {"cell": {"a": 6.752}, "sites": [["Y", "4a", 0, 0, 0], ["Pd", "8c", 0.25, 0.25, 0.25], ["Sn", "4b", 0.5, 0.5, 0.5]], "relaxed_in": "r²SCAN", "starting_structure": "a measured one from the Crystallography Open Database"}, "ground_state": {"method": "r²SCAN", "program": "dft", "energy_above_hull_meV_per_atom": 27, "magnetic_order": "none"}, "notes_on_the_results": {"notes": ["Its heat of solution on Y is −1.12 eV, counted from fcc Ca (space group Fm-3m), so dissolving it gives off heat. That is for the growth of the host that favours the solute most, with a chemical potential, counted from the element at 0 K, of −1.80 eV for Y, in equilibrium with solid Y₃Pd₇Sn₃ (structure by analogy), solid YPdSn from the Materials Project and solid Y₁₃Pd₄₀Sn₃₁ from the Materials Project. The heat would be 0.26 eV on Sn and 0.28 eV on Pd, in the growth that favours each. So those differences needn't be site preferences. The Ca prefers the site of Y to that of Pd by 1.40 eV where the host is grown poorest in Y or Pd, and the site of Y to that of Sn by 1.32 eV where it is poorest in Sn. At saturation the heat on Y is 0.24 eV, with chemical potentials, counted from the elements at 0 K, of −1.30 eV for Ca and −1.74 eV for Y, in equilibrium with solid YPdSn from the Materials Project and solid CaPdSn from the Materials Project. The higher the heat at saturation, the less dissolves.", "With the Ca on Y, relaxing moves the nearest atoms: 8 Pd by 0.06 Å outwards; 6 Sn by 0.01 Å inwards. The Ca stays on the site, and as nearest neighbours has 8 Pd at 2.99 Å and 6 Sn at 3.36 Å. By the cell's stress and the host's bulk modulus, each atom of Ca would hardly change the crystal's volume, by 0.0 Å³. This state has no moments, and no run started with one on the solute.", "On Sn the Ca would change the volume by +8.1 Å³, and has 8 Pd at 2.93 Å and 6 Y at 3.45 Å.", "With the Ca on Pd, a check fails. One Pd lies 7.5 Å away, about as far as the supercell reaches, yet its bond to one Pd, which is 4.8 Å from the defect, goes from 3.38 to 3.74 Å. So the distortion may be that of the defect and its copies together, and a lone one's may differ. That bears only on a much dearer site's figure.", "No site between the atoms was calculated. Each cell was relaxed again after the Ca had been pushed 0.3 Å off its place, so that no symmetry could hold it. That gained no more than 0.02 eV. A lower form may still have been missed. Zero-point motion and the entropy of vibrations are left out.", "The remaining notes are on the crystal's structure and ground state.", "The crystal lies 27 meV per atom above another structure of this formula, one built by analogy with a form of YPt₂Sn, in space group P6_3/mmc."]}, "run_times": {"this_property": ["Choice of a supercell: 2 s on 16 vCPUs (AMD EPYC).", "r²SCAN single point (4 atoms, 12×12×12 k-mesh): 5 s on 4 vCPUs (AMD EPYC 9R45).", "r²SCAN single point, 2 runs (4 atoms, 12×12×12 k-mesh): 7 s each on 4 vCPUs (AMD EPYC).", "r²SCAN single point, 6 runs (48 atoms): from 26 s (18 k-points, spin-polarised) to 2.0 min (144 k-points) on 16 vCPUs (AMD EPYC), summing to 6.8 min.", "r²SCAN relaxation in a fixed cell, 9 runs (48 atoms, 18 k-points): from 17 s (3 steps) to 2.0 min (5 steps) on 16 vCPUs, summing to 8.1 min.", "Together these used 4.0 vCPU-hours.", "Its runs, timed or not, include those on the perfect crystal, but not any shared ones behind its elements' energies and its competing phases."]}}